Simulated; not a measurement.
{"formula": "IrSi64", "space_group": "P-43m", "property": "magnetic ground state among collinear orders", "method": {"name": "r²SCAN", "program": "dft", "known_error": "On metals with no moment on V to Ni or in an f shell in our tests, it told rightly whether a magnet has a net moment or is an antiferromagnet in 4 of 7, gave moments to 7 of 18 that have no magnetic order, and made weak magnets' moments several times too large. Its competing phases and elements may have used any of our builds. Put on one zero, their energies agreed within 0.13 meV per atom in nine of ten, but about one magnetic run in fifty ended in another state."}, "notes": ["The moments are spins alone, and a site's is that within a sphere whose radius is about 0.4 of its atom's shortest bond.", "The values with spin–orbit coupling rest on a further run, with no atom moved and the spins started along c. All the others leave it out."], "caution": "Some of these results are doubtful; see the notes after them.", "values": {"magnetic_order": "ferromagnetic", "kind_of_order_is_decided_in_this_method": false, "net_moment_μB_per_formula_unit": 0.9, "magnetisation_T": 0.008, "site_moments_μB": {"Ir": 0.29}, "spin_polarisation_at_fermi_level_percent": -73, "with_spin_orbit": {"sizes_of_spin_moments_μB": {"Ir": 0.27}, "net_spin_moment_μB_per_formula_unit": 0.85}, "without_it_on_the_same_k_points": {"sizes_of_spin_moments_μB": {"Ir": 0.28}, "net_spin_moment_μB_per_formula_unit": 0.91}, "list_of_orders": [{"order": "spins opposed in all of the Ir–Ir pairs at 10.90 Å", "energy_meV_per_magnetic_atom": -0.2}, {"order": "parallel spins", "energy_meV_per_magnetic_atom": 0}, {"order": "spins opposed in 2/3 of the Ir–Ir pairs at 10.90 Å", "energy_meV_per_magnetic_atom": 4.1}, {"order": "spins opposed in 1/3 of the Ir–Ir pairs at 10.90 Å", "energy_meV_per_magnetic_atom": 4.1}]}, "structure": {"cell": {"a": 10.896}, "sites": [["Ir", "1a", 0, 0, 0], ["Si", "4e", 0.1304, 0.1304, 0.1304], ["Si", "4e", 0.2533, 0.2533, 0.2533], ["Si", "4e", 0.6249, 0.6249, 0.6249], ["Si", "4e", 0.7497, 0.7497, 0.7497], ["Si", "6f", 0.249, 0, 0], ["Si", "6g", 0.2502, 0.5, 0.5], ["Si", "12h", 0.2494, 0.5, 0], ["Si", "12i", 0.1251, 0.1251, 0.6261], ["Si", "12i", 0.3758, 0.3758, 0.1245]], "relaxed_in": "r²SCAN", "starting_structure": "a calculated one from the Open Quantum Materials Database"}, "ground_state": {"method": "r²SCAN", "program": "dft", "energy_above_hull_meV_per_atom": 59}, "notes_on_the_results": {"notes": ["By their coarse meshes of k-points, the list's energies can be several meV off.", "The polarisation is averaged over about 0.1 eV, and is negative since it favours the minority spin.", "The magnetic order is undecided, since the lowest states are too close to rank with confidence. One of them has opposed spins and no net moment, and the values are for another. DFT often gives a metal weak moments that the real one lacks, so this one's may not be real.", "No state is clearly lower than this one, of those found from five collinear starts. The list's distances and energies, per Ir, are from rougher runs with fewer k-points, on the structure relaxed from parallel spins. With the full k-points, and relaxed only where that promised a gain, the best other state lies 0.1 meV per Ir lower. That is so slight that parallel spins are shown by convention. The list leaves out the state without moments, which lies at +13.8.", "The majority spin has a gap of 0.21 eV, with the Fermi level within 0.05 eV of its lower edge."]}}